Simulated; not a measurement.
{"title": "SiH₃Cl(g) → SiH₃* + Cl*, at the two atoms of one dimer (bare Si and bare Ge) on otherwise H-covered Si(001)-2×1", "sort": "dissociative adsorption", "process": "epitaxy on Si from the vapour, or its doping, pretreatment or contamination", "equation": "SiH₃Cl(g) → SiH₃* + Cl*", "surface": "H-covered Si(001)-2×1: rows of dimers, eight to a cell. Each dangling bond bears H, except at the reacting site. The site is the two atoms of one dimer (Si and Ge), which are bare. What it costs to uncover a site isn't counted. In the equation, * marks a group on the surface.", "molecules": ["chlorosilane"], "series": [{"series": "dissociative adsorption, as the reaction changes (crystal: Si; face: (001)-2×1; cover of the other sites: H; at the two atoms of one dimer (bare Si and bare Ge))", "what_changes": "the reaction", "here": "SiH₃Cl(g) → SiH₃* + Cl*"}, {"series": "dissociative adsorption, as the site's atoms change (reaction: SiH₃Cl(g) → SiH₃* + Cl*; crystal: Si; face: (001)-2×1; cover of the other sites: H; site: the two atoms of one dimer)", "what_changes": "the site's atoms", "here": "at the two atoms of one dimer (bare Si and bare Ge)"}, {"series": "dissociative adsorption, as the site changes (reaction: SiH₃Cl(g) → SiH₃* + Cl*; crystal: Si; face: (001)-2×1; cover of the other sites: H; site's atoms: Si and Ge)", "what_changes": "the site", "here": "at the two atoms of one dimer (bare Si and bare Ge)"}], "method": {"slab": "The slab has 7 atomic layers, and was built at the bulk's r²SCAN+rVV10 lattice constants. Its lowest two layers are held, as is the underside's ending of H. The top's reconstruction and cover were chosen, and weren't tested against others. For this record DFT relaxed all but the 64 held atoms of the slab's 158 (GeSi₁₁₁H₄₆), in a periodic cell of 15.37 by 15.37 Å at 90° (2.36 nm²) that is 27.5 Å high.", "dft": "Plane-wave PAW DFT in our DFT code, with a cutoff of 510 eV (around which the plane waves fade out), the single k-point (0.25, 0.25), Gaussian smearing of 0.02 eV and a dipole correction. Each gas is one molecule in a box, at the same cutoff. Structures were converged on r²SCAN+rVV10's own forces, to 0.03 eV/Å unless a doubt says otherwise, by our optimiser, in which a learned potential only chooses the next point. Each energy is then a single point with a search for lower electronic states, magnetic ones included. The values in HSE06-D3(BJ), rev-vdW-DF2, RPBE and ωB97M-V are such single points on r²SCAN+rVV10's structures, and not those methods' own minima or saddles. RPBE has no dispersion term, so can put a state that dispersion binds, as it does a large adsorbed molecule, far too high.", "search": "Paths were searched with the potential PET-MAD (PET-MAD-S 1.6, learned from r²SCAN without spin), with D3(BJ) added. From 2 choices of reacting atoms it relaxed 105 poses with the bonds half made, tried to climb from 17 of them to saddles, and drove the bonds from 10 other starts, and found 6 paths, repeats included. The choices were of these sorts: SiH₃ goes to the Si atom and Cl to the Ge atom; SiH₃ goes to the Ge atom and Cl to the Si atom. One of the lowest paths was then tried in DFT. Each saddle has a negative curvature in DFT, and was followed down on both sides. A lower path, or another reaction altogether, may exist. Any barrier between the gas and the path's start wasn't searched for in DFT.", "clusters": "A value “on a cluster” is the slab's in ωB97M-V, plus the named method's less ωB97M-V's on H15ClGeSi9, which is cut from each structure around the reacting atoms, with H on its 12 cut bonds. A gas is its own cluster. Those runs are our DFT code's, all-electron and scalar-relativistic, with the functionals in x2c-TZVPPall with added diffuse functions, and with no counterpoise correction. CCSD(T) is on restricted Hartree–Fock orbitals, with a frozen core and frozen natural orbitals, in x2c-TZVPPall, and MP2 adds the step to x2c-QZVPPall with diffuse functions, without extrapolating. Whatever the cluster leaves out, such as most of a molecule's binding by dispersion, stays the hybrid's. As a test of the cut, the change from r²SCAN+rVV10 to ωB97M-V in the barrier differs by 0.01 eV between cluster and slab, or 5% of that value.", "zero_point_terms": "They are harmonic, from the vibrations of 11 atoms at and around the reacting bonds, with all the others held. Each is for r²SCAN+rVV10's own states, and needn't suit a method whose value is between others.", "warnings": "The optimiser's points go through the program's interface for dynamics, which can warn of a trajectory's energy whenever the search jumps to an unrelated structure. A real change of electronic state at a given structure shows against its single point, and is then listed as a doubt."}, "known_errors": ["This sort of step missed our check against measurements. Against 3 measured activation energies of hydrides' and HCl's sticking on Si(001) and Ge(001), with zero-point terms added and the lowest of our mechanisms for each, r²SCAN+rVV10 was off by 0.33 eV on average (98% of their mean size), and too low in each. On the same structures the error was 0.26 eV (77%) in HSE06-D3(BJ), 0.21 eV (62%) in rev-vdW-DF2, 0.19 eV (57%) in RPBE. An apparent activation energy of sticking is only a rough measure of the saddle's energy from the gas.", "In 94 random steps of this kind, a second search with two to four times the tries found a path more than 0.1 eV lower, or one with no barrier, in 6, where barriers averaged 1.0 eV. Six slower ones hadn't ended, and neither search can find a mechanism that wasn't among its routes.", "On our structures, mostly of non-metals, VASP's single points repeated 133 of r²SCAN+rVV10's barriers to 0.008 eV on average (1% of their mean size), and 159 reaction energies to 0.012 eV (1%). A finer k-mesh moved such values by under 0.01 eV on average (under 1%), and by 0.17 eV at most.", "Energies are electronic ones, extrapolated to no smearing, with no zero-point, thermal or entropy terms and no spin–orbit coupling. They hold for this slab and coverage, and the slab's size wasn't varied for this case."], "reacting_bonds": {"site_and_mechanism": "SiH₃ goes to the Ge atom and Cl to the Si atom", "bonds_to_form": ["Si159–Ge12", "Cl160–Si11"], "bonds_to_break": ["Si159–Cl160"]}, "outcome": "One saddle was found on the path.", "values": [{"quantity": "barrier", "definition": "The energy of the saddle less that of the path's start.", "eV": {"r²SCAN+rVV10": 0.19, "CCSD(T) on a cluster": 0.29, "HSE06-D3(BJ)": 0.19, "rev-vdW-DF2": 0.26, "RPBE": 0.27, "ωB97M-V": 0.3}, "agreement": "The slab's 4 methods with dispersion span 0.11 eV, or 58% of r²SCAN+rVV10's value.", "zero_point_term_to_add_eV": {"r²SCAN+rVV10": -0.01}}, {"quantity": "saddle's energy from the gas", "definition": "The energy of the saddle less that of the reactants apart. It's negative where the saddle lies below the gas's level.", "eV": {"r²SCAN+rVV10": -0.23, "CCSD(T) on a cluster": -0.17, "HSE06-D3(BJ)": -0.34, "rev-vdW-DF2": -0.16, "RPBE": 0.34, "ωB97M-V": -0.26}, "agreement": "The slab's 4 methods with dispersion agree on the sign, and span 0.18 eV, or 78% of r²SCAN+rVV10's value. RPBE, without dispersion, has the opposite sign to r²SCAN+rVV10.", "zero_point_term_to_add_eV": {"r²SCAN+rVV10": 0.02}}, {"quantity": "reverse barrier", "definition": "The energy of the saddle less that of the path's end.", "eV": {"r²SCAN+rVV10": 1.96, "CCSD(T) on a cluster": 2.09, "HSE06-D3(BJ)": 1.98, "rev-vdW-DF2": 1.79, "RPBE": 1.79, "ωB97M-V": 2.04}, "agreement": "The slab's 4 methods with dispersion span 0.25 eV, or 13% of r²SCAN+rVV10's value.", "zero_point_term_to_add_eV": {"r²SCAN+rVV10": 0.0}}, {"quantity": "largest rise", "definition": "Each method's own largest rise from one state to a later one, between the reactants and the products, among the states that it calculated. In r²SCAN+rVV10 it's from the path's start to the saddle.", "eV": {"r²SCAN+rVV10": 0.19, "CCSD(T) on a cluster": 0.29, "HSE06-D3(BJ)": 0.19, "rev-vdW-DF2": 0.26, "RPBE": 0.34, "ωB97M-V": 0.3}, "agreement": "The slab's 4 methods with dispersion span 0.11 eV, or 58% of r²SCAN+rVV10's value.", "zero_point_term_to_add_eV": {"r²SCAN+rVV10": -0.01}}, {"quantity": "adsorption energy", "definition": "The energy of the path's start less that of the reactants apart. It's negative where the gas binds, before it reacts. Only places near the reacting sites were searched.", "eV": {"r²SCAN+rVV10": -0.43, "CCSD(T) on a cluster": -0.46, "HSE06-D3(BJ)": -0.53, "rev-vdW-DF2": -0.42, "RPBE": 0.07, "ωB97M-V": -0.56}, "agreement": "The slab's 4 methods with dispersion agree on the sign, and span 0.14 eV, or 33% of r²SCAN+rVV10's value. RPBE, without dispersion, has the opposite sign to r²SCAN+rVV10.", "zero_point_term_to_add_eV": {"r²SCAN+rVV10": 0.03}}, {"quantity": "reaction energy", "definition": "The energy of the path's end less that of the reactants apart. It's negative where the step releases energy. The product is the minimum in which this path ends, and may not be the lowest.", "eV": {"r²SCAN+rVV10": -2.19, "CCSD(T) on a cluster": -2.25, "HSE06-D3(BJ)": -2.32, "rev-vdW-DF2": -1.95, "RPBE": -1.45, "ωB97M-V": -2.3}, "agreement": "The slab's 4 methods with dispersion agree on the sign, and span 0.37 eV, or 17% of r²SCAN+rVV10's value. RPBE, without dispersion, has the same sign as r²SCAN+rVV10.", "zero_point_term_to_add_eV": {"r²SCAN+rVV10": 0.02}}], "rate_constants": {"about": "log₁₀ of rates in s⁻¹ over one saddle at one site, by harmonic transition-state theory. Each takes its method's energies, and r²SCAN+rVV10's quantum vibrations of the atoms that the zero-point terms cover, with those under 50 cm⁻¹ raised to that. The spread is that of the methods with dispersion. It isn't the whole error, since tunnelling, other paths, anharmonic motion and the other atoms' entropy are left out. None is given where a barrier is too low for the theory, or from a molecule that the method binds by under 3kT. They haven't been checked against measurements, and aren't rates of growth or etching.", "tables": [{"of": "From the gas over the saddle. It's for a free site and an ideal gas at 1 Torr, and holds while adsorbed molecules mostly desorb again. None is given where they would mostly fill the site.", "rates": [{"celsius": 400, "log10_per_second": {"r²SCAN+rVV10": 2.9, "CCSD(T) on a cluster": 2.4, "HSE06-D3(BJ)": 3.7, "rev-vdW-DF2": 2.4, "RPBE": -1.4, "ωB97M-V": 3.1}, "spread_in_decades": 1.3}, {"celsius": 600, "log10_per_second": {"r²SCAN+rVV10": 2.7, "CCSD(T) on a cluster": 2.4, "HSE06-D3(BJ)": 3.4, "rev-vdW-DF2": 2.3, "RPBE": -0.6, "ωB97M-V": 2.9}, "spread_in_decades": 1.1}, {"celsius": 800, "log10_per_second": {"r²SCAN+rVV10": 2.6, "CCSD(T) on a cluster": 2.3, "HSE06-D3(BJ)": 3.2, "rev-vdW-DF2": 2.3, "RPBE": 0.0, "ωB97M-V": 2.8}, "spread_in_decades": 0.9}, {"celsius": 1000, "log10_per_second": {"r²SCAN+rVV10": 2.6, "CCSD(T) on a cluster": 2.4, "HSE06-D3(BJ)": 3.0, "rev-vdW-DF2": 2.3, "RPBE": 0.4, "ωB97M-V": 2.7}, "spread_in_decades": 0.7}]}, {"of": "From the path's start over the saddle. The molecule can desorb instead, so this doesn't rank gases by how readily they react.", "rates": [{"celsius": 400, "log10_per_second": {"r²SCAN+rVV10": 10.4, "CCSD(T) on a cluster": 9.7, "HSE06-D3(BJ)": 10.5, "rev-vdW-DF2": 9.9, "RPBE": null, "ωB97M-V": 9.6}, "spread_in_decades": 0.9}, {"celsius": 600, "log10_per_second": {"r²SCAN+rVV10": 10.7, "CCSD(T) on a cluster": 10.2, "HSE06-D3(BJ)": 10.8, "rev-vdW-DF2": 10.4, "RPBE": null, "ωB97M-V": 10.1}, "spread_in_decades": 0.7}, {"celsius": 800, "log10_per_second": {"r²SCAN+rVV10": 10.9, "CCSD(T) on a cluster": 10.5, "HSE06-D3(BJ)": 11.0, "rev-vdW-DF2": 10.6, "RPBE": null, "ωB97M-V": 10.4}, "spread_in_decades": 0.6}, {"celsius": 1000, "log10_per_second": {"r²SCAN+rVV10": 11.1, "CCSD(T) on a cluster": 10.7, "HSE06-D3(BJ)": 11.1, "rev-vdW-DF2": 10.8, "RPBE": null, "ωB97M-V": 10.6}, "spread_in_decades": 0.5}]}, {"of": "Backwards from the path's end over the saddle.", "rates": [{"celsius": 400, "log10_per_second": {"r²SCAN+rVV10": -2.7, "CCSD(T) on a cluster": -3.6, "HSE06-D3(BJ)": -2.8, "rev-vdW-DF2": -1.4, "RPBE": -1.4, "ωB97M-V": -3.3}, "spread_in_decades": 2.2}, {"celsius": 600, "log10_per_second": {"r²SCAN+rVV10": 0.7, "CCSD(T) on a cluster": 0.0, "HSE06-D3(BJ)": 0.6, "rev-vdW-DF2": 1.7, "RPBE": 1.7, "ωB97M-V": 0.2}, "spread_in_decades": 1.7}, {"celsius": 800, "log10_per_second": {"r²SCAN+rVV10": 2.8, "CCSD(T) on a cluster": 2.2, "HSE06-D3(BJ)": 2.7, "rev-vdW-DF2": 3.6, "RPBE": 3.6, "ωB97M-V": 2.4}, "spread_in_decades": 1.4}, {"celsius": 1000, "log10_per_second": {"r²SCAN+rVV10": 4.3, "CCSD(T) on a cluster": 3.7, "HSE06-D3(BJ)": 4.2, "rev-vdW-DF2": 4.9, "RPBE": 4.9, "ωB97M-V": 3.9}, "spread_in_decades": 1.2}]}]}, "notes": ["HSE06-D3(BJ)'s values are less sure, since the program warned of the surface before the step (dispersion reference change)."], "states": {"about": "All of these are r²SCAN+rVV10's, unless a key names another method. An atom's number is its place in the cell, and a bonded neighbour is any atom within about 1.3 times the sum of the covalent radii, which at a saddle can be a mere contact. Energies count from the surface before the step, with any arriving gas far away. An imaginary wavenumber is from DFT's curvature along a direction that the optimiser's model gave, so its size is a lower limit. Stiff vibrations are the harmonic ones above 1300 cm⁻¹, of the atoms around the reacting bonds alone. Bader's charges are left out where their basins were doubtful, and on a slab with covalent bonds between like atoms, where their signs can mislead. Löwdin's are on another scale, and are too positive by the electrons that their orbitals miss, as their mean shows. A slab's gap and edges are those of the whole thin slab at its k-points, surface states and underside included, so they aren't the material's own. Those points omit Γ, so they can overstate even the slab's gap, and serve only to compare states. Where a molecule has no bound empty level, its LUMO is a state of its box. The dipole is the whole cell's, and is positive where its positive end is on top.", "in_order": [{"state": "the surface before the step", "is": "a minimum", "bonded_neighbours_Å": {"Si11": "Si23 2.33, Si27 2.33, Ge12 2.40", "Ge12": "Si11 2.40, Si24 2.46, Si28 2.46"}, "loewdin_charges_e": {"Si11": 0.26, "Ge12": -0.19, "mean of all atoms": 0.04}, "gap_eV": {"r²SCAN+rVV10": 1.22, "HSE06-D3(BJ)": 1.63}, "band_edges_from_the_vacuum_eV": {"r²SCAN+rVV10": {"highest_filled": -5.27, "lowest_empty": -4.05}, "HSE06-D3(BJ)": {"highest_filled": -5.46, "lowest_empty": -3.83}}, "dipole_e_Å": 0.15}, {"state": "the arriving gas", "is": "a molecule of SiH₃Cl", "lengths_Å": {"Si159–Cl160": 2.05}, "stiff_vibrations_per_cm": [2246, 2255, 2256], "bonded_neighbours_Å": {"Si159": "H162 1.48, H161 1.48, H163 1.48, Cl160 2.05", "Cl160": "Si159 2.05"}, "loewdin_charges_e": {"Si159": 0.8, "Cl160": -0.26, "mean of all atoms": 0.06}, "homo_lumo_gap_eV": {"r²SCAN+rVV10": 7.31, "HSE06-D3(BJ)": 7.88}}, {"state": "the path's start", "is": "a minimum", "energy_eV": -0.43, "lengths_Å": {"Si159–Ge12": 3.72, "Cl160–Si11": 2.61, "Si159–Cl160": 2.11}, "stiff_vibrations_per_cm": [2249, 2281, 2299], "bonded_neighbours_Å": {"Si11": "Si23 2.34, Si27 2.34, Ge12 2.45, Cl160 2.61", "Ge12": "Si11 2.45, Si24 2.46, Si28 2.46", "Si159": "H163 1.47, H162 1.47, H161 1.48, Cl160 2.11", "Cl160": "Si159 2.11, Si11 2.61"}, "loewdin_charges_e": {"Si11": 0.26, "Ge12": -0.27, "Si159": 0.78, "Cl160": -0.13, "mean of all atoms": 0.04}, "gap_eV": {"r²SCAN+rVV10": 1.62, "HSE06-D3(BJ)": 2.04}, "dipole_e_Å": 0.66}, {"state": "the saddle", "is": "a saddle", "energy_eV": -0.23, "lengths_Å": {"Si159–Ge12": 2.95, "Cl160–Si11": 2.31, "Si159–Cl160": 2.26}, "angles_deg": {"Cl160–Si159–Ge12": 80, "Si159–Cl160–Si11": 104}, "imaginary_wavenumber_per_cm": 144, "stiff_vibrations_per_cm": [2160, 2228, 2270], "bonded_neighbours_Å": {"Si11": "Cl160 2.31, Si27 2.34, Si23 2.34, Ge12 2.41", "Ge12": "Si11 2.41, Si28 2.43, Si24 2.43, Si159 2.95", "Si159": "H162 1.48, H163 1.48, H161 1.49, Cl160 2.26, Ge12 2.95", "Cl160": "Si159 2.26, Si11 2.31"}, "loewdin_charges_e": {"Si11": 0.28, "Ge12": -0.25, "Si159": 0.67, "Cl160": -0.09, "mean of all atoms": 0.04}, "gap_eV": {"r²SCAN+rVV10": 1.78, "HSE06-D3(BJ)": 2.19}, "dipole_e_Å": 0.4}, {"state": "the path's end", "is": "a minimum", "energy_eV": -2.19, "lengths_Å": {"Si159–Ge12": 2.38, "Cl160–Si11": 2.09, "Si159–Cl160": 4.2}, "stiff_vibrations_per_cm": [2204, 2215, 2227], "bonded_neighbours_Å": {"Si11": "Cl160 2.09, Si23 2.35, Si27 2.35, Ge12 2.46", "Ge12": "Si159 2.38, Si28 2.40, Si24 2.40, Si11 2.46", "Si159": "H161 1.48, H162 1.49, H163 1.49, Ge12 2.38", "Cl160": "Si11 2.09"}, "loewdin_charges_e": {"Si11": 0.4, "Ge12": -0.12, "Si159": 0.44, "Cl160": -0.24, "mean of all atoms": 0.04}, "gap_eV": {"r²SCAN+rVV10": 1.97, "HSE06-D3(BJ)": 2.43}, "dipole_e_Å": 0.11}]}, "structures": {"about": "Positions in Å of the reacting groups and the atoms that hold them, with the vacuum along +z. The slab is periodic in its plane, so two bonded atoms may be printed a cell apart. The minima and saddles are r²SCAN+rVV10's.", "the path's start": "Si11 8.67 7.69 14.69; Ge12 11.03 7.69 15.36; Si23 7.80 5.74 13.74; Si24 11.42 5.83 13.81; Si27 7.80 9.64 13.74; Si28 11.42 9.55 13.81; Si159 8.89 7.67 18.40; Cl160 7.37 7.69 16.94; H161 8.12 7.66 19.67; H162 9.67 6.44 18.22; H163 9.67 8.91 18.24", "the saddle": "Si11 8.57 7.69 14.74; Ge12 10.93 7.69 15.24; Si23 7.78 5.72 13.75; Si24 11.43 5.80 13.80; Si27 7.78 9.65 13.75; Si28 11.43 9.58 13.80; Si159 10.01 7.68 18.04; Cl160 8.01 7.69 16.99; H161 9.21 7.67 19.30; H162 10.74 6.40 18.05; H163 10.75 8.95 18.06", "the path's end": "Si11 8.39 7.69 14.96; Ge12 10.85 7.69 15.05; Si23 7.79 5.75 13.76; Si24 11.43 5.75 13.76; Si27 7.79 9.62 13.76; Si28 11.43 9.63 13.76; Si159 11.77 7.69 17.24; Cl160 7.58 7.69 16.88; H161 10.70 7.71 18.27; H162 12.61 6.48 17.42; H163 12.63 8.89 17.41"}, "run_times": ["relaxations with the learned potential PET-MAD and D3(BJ) (158 atoms): 25 s on 8 vCPUs (Intel Xeon).", "r²SCAN+rVV10 relaxation in our DFT code, with the learned potential PET-MAD choosing the steps, 6 runs (158 to 163 atoms): 40 to 178 s each on 16 vCPUs (AMD EPYC, Intel Xeon).", "r²SCAN+rVV10 single point in our DFT code, with a search for lower electronic states, 9 runs (158 to 163 atoms): 86 to 166 s each on 16 vCPUs (AMD EPYC, Intel Xeon).", "search for the step's paths with the learned potential PET-MAD and D3(BJ) (163 atoms): 6,744 s on 16 vCPUs (AMD EPYC).", "r²SCAN+rVV10 relaxation of a molecule in our DFT code, with the learned potential PET-MAD choosing the steps (5 atoms): 15 s on 8 vCPUs (AMD EPYC).", "r²SCAN+rVV10 single point of a molecule in our DFT code, with a search for lower electronic states (5 atoms): 17 s on 8 vCPUs (AMD EPYC).", "r²SCAN+rVV10 search for saddles and their ends in our DFT code, with the learned potential PET-MAD choosing the steps (163 atoms): 761 s on 16 vCPUs (AMD EPYC).", "rev-vdW-DF2 single point of a molecule in our DFT code, with a search for lower electronic states (5 atoms): 19 s on 8 vCPUs (AMD EPYC).", "RPBE single point of a molecule in our DFT code, with a search for lower electronic states (5 atoms): 10 s on 8 vCPUs (AMD EPYC).", "HSE06-D3(BJ) single point of a molecule in our DFT code, with a search for lower electronic states (5 atoms): 18 s on 8 vCPUs (AMD EPYC).", "ωB97M-V single point of a molecule in our DFT code, with a search for lower electronic states (5 atoms): 72 s on 8 vCPUs (AMD EPYC).", "rev-vdW-DF2 single point in our DFT code, with a search for lower electronic states (158 atoms): 63 s on 16 vCPUs (AMD EPYC).", "RPBE single point in our DFT code, with a search for lower electronic states (158 atoms): 65 s on 16 vCPUs (AMD EPYC).", "HSE06-D3(BJ) single point in our DFT code, with a search for lower electronic states (158 atoms): 22 s on one H200.", "ωB97M-V single point in our DFT code, with a search for lower electronic states (158 atoms): 79 s on one H200.", "rev-vdW-DF2 single points on 3 structures in our DFT code, with a search for lower electronic states (163 atoms): 281 s on 16 vCPUs (AMD EPYC).", "RPBE single points on 3 structures in our DFT code, with a search for lower electronic states (163 atoms): 224 s on 16 vCPUs (AMD EPYC).", "HSE06-D3(BJ) single points on 3 structures in our DFT code, with a search for lower electronic states (163 atoms): 70 s on one H200.", "ωB97M-V single points on 3 structures in our DFT code, with a search for lower electronic states (163 atoms): 217 s on one H200.", "r²SCAN+rVV10 force constants by finite differences in our DFT code, 4 runs (158 to 163 atoms): 364 to 1,055 s each on 16 vCPUs (AMD EPYC).", "r²SCAN+rVV10 force constants by finite differences in our DFT code (5 atoms): 81 s on 8 vCPUs (AMD EPYC).", "single points of a molecule or a capped cluster in HSE06-D3(BJ), ωB97M-V, r²SCAN+rVV10, in a triple-zeta basis, in our DFT code, 5 runs (5 to 26 atoms): 8 to 64 s each on 8 vCPUs (AMD EPYC).", "CCSD(T) of a molecule or a capped cluster in a triple-zeta basis, with MP2 in a quadruple-zeta one, in our DFT code, 4 runs (21 to 26 atoms): 63 to 288 s each on 32 vCPUs (AMD EPYC, Intel Xeon).", "CCSD(T) of a molecule or a capped cluster in a triple-zeta basis, with MP2 in a quadruple-zeta one, in our DFT code (5 atoms): 10 s on 8 vCPUs (AMD EPYC)."]}